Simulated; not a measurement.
{"formula": "LiTlCe2Br8", "space_group": "P2/m", "property": "relaxed structure and formation energy", "method": {"name": "r²SCAN+U (U = 1 eV on Ce)", "program": "dft", "known_error": "On oxides and halides of Ce and uranium in our tests, it missed measured formation enthalpies by 0.04 eV per atom on average."}, "notes": ["A learned potential took the relaxation's first steps, and DFT finished it. No distortion of lower symmetry was looked for, except any that an order of spins or orbitals brings, so the crystal may be unstable against one.", "The values with spin–orbit coupling rest on a further run, with no atom moved and the spins started along c. All the others leave it out.", "The hull is built from a list of measured and predicted phases of these elements, in the same method. Most of those were relaxed by a learned potential and then loosely by DFT, which in a few left the potential's cell as it was.", "The energies of the metals with a U, and of O₂, F₂ and Cl₂, each have a shift that is fitted to measured formation enthalpies.", "A label such as Br1 counts that element's sites, in the structure's order.", "The formation energy is relative to bcc Li, hcp Tl, Ce's fitted energy and solid Br₂.", "Our list of phases has no other structure of this formula, so none was compared.", "The electrons with a U may settle in several states, and this is the lowest that a search found in this cell. The moment on Ce is the spin alone, without the orbital moment, which opposes the spin and is usually larger.", "The formation energy isn't corrected for spin–orbit coupling.", "In our tests on UO₂, CeO₂ and CeF₃, the gap in r²SCAN+U was about 1 to 3 eV too narrow (against the measured gaps in Chen and Kaltsoyannis, J. Phys. Chem. C 126, 11426, 2022; Lukens et al., Chemical Science, 2023; and Itoh et al., Journal of Luminescence, 2009).", "r²SCAN+U can choose the wrong magnetic order, or give one to a crystal that really has none."], "caution": "Some of these results are doubtful; see the notes after them.", "structure": {"cell": {"a": 6.824, "b": 9.031, "c": 7.09, "beta": 94.78}, "sites": [["Li", "1a", 0, 0, 0], ["Tl", "1b", 0, 0.5, 0], ["Ce", "2l", 0.5, 0.2417, 0.5], ["Br", "2m", 0.2678, 0, 0.6547], ["Br", "2n", 0.2757, 0.5, 0.634], ["Br", "4o", 0.2406, 0.2141, 0.1618]], "relaxed_in": "r²SCAN+U (U = 1 eV on Ce)", "before_relaxation": {"source": "a calculated one from the Alexandria database", "space_group": "P2/m", "cell": {"a": 6.955, "b": 9.034, "c": 7.222, "beta": 95.83}, "sites": [["Li", "1a", 0, 0, 0], ["Tl", "1b", 0, 0.5, 0], ["Ce", "2l", 0.5, 0.2417, 0.5], ["Br", "2m", 0.2786, 0, 0.6556], ["Br", "2n", 0.2887, 0.5, 0.6416], ["Br", "4o", 0.2339, 0.2134, 0.17]]}}, "values": {"formation_energy_eV_per_atom": -1.893, "energy_above_hull_meV_per_atom": 72, "band_gap_eV": 2.07, "gap_is_direct": true, "least_direct_gap_eV": 2.07, "density_g_per_cm3": 4.31, "volume_Å3_per_atom": 36.28, "magnetic_order": "antiferromagnetic", "kind_of_order_is_decided_in_this_method": false, "net_moment_μB_per_formula_unit": 0.0, "band_gap_with_spin_orbit_eV": 2.01, "dimensions_of_bonding": 3, "is_polar": false, "nearest_neighbours_Å": {"Li–Br": 2.73, "Ce–Br": 2.87, "Tl–Br": 3.22}, "neighbours": {"Li": "6 Br (4 at 2.73 and 2 at 3.17 Å) [LiBr₆ octahedron, uneven bonds]", "Tl": "6 Br (4 at 3.22 and 2 at 3.33 Å) [TlBr₆ octahedron, angles 73 to 107°]", "Ce": "6 Br (2 at 2.87, 2 at 2.96 and 2 at 2.99 Å) [CeBr₆ octahedron, angles 77 to 99°]", "Br1": "2 Ce at 2.96 Å and 1 Li at 3.17 Å", "Br2": "2 Ce at 2.99 Å (103° apart) and 1 Tl at 3.33 Å", "Br3": "1 Li at 2.73 Å, 1 Ce at 2.87 Å and 1 Tl at 3.22 Å"}, "lowest_mixture_of_other_formulas": [{"formula": "CeBr3", "space_group": "P6_3/m", "share_of_atoms": 0.5, "formation_energy_eV_per_atom": -2.246, "structure_is_from": "the Materials Project"}, {"formula": "Tl2CeBr5", "space_group": "Pnma", "share_of_atoms": 0.333, "formation_energy_eV_per_atom": -1.652, "structure_is_from": "Alexandria"}, {"formula": "LiBr", "space_group": "P6_3mc", "share_of_atoms": 0.167, "formation_energy_eV_per_atom": -1.743, "structure_is_from": "the Materials Project"}], "energy_above_that_mixture_meV_per_atom": 72}, "notes_on_the_results": {"notes": ["The lowest orders that were compared lie within 1 meV per magnetic atom of each other, so in this method the crystal would order only below about 10 K, if at all, unless other pairs of spins couple more strongly.", "Through its 6 Br, Li shares edges with 2 Tl, and corners with 8 Ce. Through its 6 Br, Tl shares edges with 2 Li, and corners with 8 Ce. Through its 6 Br, Ce shares edges with 2 Ce, and corners with 4 Li and 4 Tl.", "The LiBr in the mixture lies 7 meV per atom below its usual form, which is in space group Fm-3m (COD 9008664).", "The magnetic order is undecided, since the lowest states are too close to rank with confidence.", "The gap depends on the order: in r²SCAN+U and on the same k-points, another state, with a net moment of 2.0 μB per formula unit, has a gap that is 0.06 eV narrower.", "Occupations of the f shells' natural orbitals, out of 1 for each spin, with U = 1 eV on Ce: Ce, majority 1.00, 0.04 × 2, 0.03, 0.01 × 3 and minority 0.03, 0.02 × 2, 0.01 × 3, 0.00.", "The band gap is direct, at the zone-boundary point k = (0, 0.5, 0.5). The valence bands are as high at the zone-boundary point k = (0.5, 0, 0), to within 0.01 eV. Here k is in the reciprocal axes of the conventional cell."]}, "run_times": {"relaxation_and_ground_state": ["The learned potential PET-MAD, first guess at the structure, which DFT may not use (12 atoms): 12 s on 4 vCPUs (AMD EPYC).", "r²SCAN+U single point, 14 runs: from 27 s (12 atoms, 16 k-points, light settings) to 2.0 min (12 atoms, 24 k-points, spin-polarised) on 4 vCPUs (Intel Xeon), summing to 14 min.", "r²SCAN+U single point, 10 runs (24 atoms, 12 k-points, spin-polarised, light settings): 20 to 28 s each on 16 vCPUs, summing to 3.9 min.", "r²SCAN+U search for the lowest filling of the orbitals, 2 runs (12 atoms, 8 k-points, spin-polarised, light settings): 34 s to 2.6 min each on 4 vCPUs (Intel Xeon).", "r²SCAN+U relaxation, 3 runs (12 atoms, spin-polarised): from 1.8 min to 3.7 min (both of those: 96 k-points, 2 steps) on 16 vCPUs (Intel Xeon), summing to 7.5 min.", "r²SCAN+U single point with band energies, 2 runs (12 atoms, 96 k-points, spin-polarised): 1.9 min (bands at 49 k-points) and 2.4 min (bands at 81 k-points) on 16 vCPUs (Intel Xeon).", "r²SCAN+U single point with band energies (12 atoms, 16 k-points, bands at 13 k-points, spin-polarised): 93 s on 4 vCPUs (Intel Xeon).", "r²SCAN+U+SOC single point with band energies (12 atoms, 16 k-points, bands at 13 k-points): 2.2 min on 16 vCPUs (Intel Xeon).", "Together these used 6.1 vCPU-hours."]}}